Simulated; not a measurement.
{"formula": "ZnInPS", "space_group": "R3m", "property": "point defect", "of": {"defect": "Sn on In's site"}, "method": {"name": "HSE06 supercell at one k-point, with the atoms held where r²SCAN left them after a search in PBEsol, and corrected for its size", "program": "VASP 6.6.1, with our DFT code for the band gap and the permittivities, and pydefect 0.10.1 for the correction"}, "notes": ["Charges from +1 to −1 were calculated, in a supercell of 48 atoms whose images lie 10.6 Å apart. There, at one mean-value k-point, away from Γ, VASP relaxed eleven defect structures with PBEsol, and then, with r²SCAN, the best at each charge that the defect held. A relaxation stops, often at its first step in the second functional, once it is predicted to gain under 4 meV more in the first or 8 meV in the second, and that gain is counted. One that runs out of steps may have up to 50 meV left. The size correction (after Kumagai and Oba) uses a static permittivity of 10.3 to 11.5 by axis.", "Only the nearest neighbours are listed, so longer bonds may be left out.", "A shallow level's depth isn't the hybrid's own, since the model takes its mass and permittivity from the study in r²SCAN.", "The remaining notes are on the crystal's structure and ground state.", "The gap in r²SCAN is typically 20 to 30% too narrow, by our tests."], "values": {"host_band_gap_eV": 1.69, "stable_charges": [1, 0], "further_charges_may_be_stable": true, "transition_levels": [{"charges": "+1/0", "above_valence_band_eV": 1.68, "below_conduction_band_eV": 0.02, "kind": "shallow donor"}]}, "structure": {"cell": {"a": 4.033, "c": 19.538}, "sites": [["Zn", "3a", 0, 0, 0], ["In", "3a", 0, 0, 0.4977], ["P", "3a", 0, 0, 0.1196], ["S", "3a", 0, 0, 0.6279]], "relaxed_in": "r²SCAN", "starting_structure": "a calculated one from the Alexandria database"}, "ground_state": {"method": "r²SCAN", "program": "our DFT code", "energy_above_hull_meV_per_atom": 67, "magnetic_order": "none"}, "notes_on_the_results": {"notes": ["VASP then ran HSE06 on four of the defect's structures and on the perfect cell, with the atoms held. Those are the states that were stable in r²SCAN or might become so, and the hybrid hasn't tested any other charge. The valence-band top is the perfect cell's highest level, moved by r²SCAN's step from its k-point to the true top, and the gap of 1.7 eV is HSE06's by our DFT code.", "As the Fermi level rises through the gap, the defect's charge goes from +1 to 0. (+1/0) is shallow: no deeper state of its electron was found, and a hydrogen-like model with a calculated band mass of 0.17 free-electron masses binds it by roughly 0.018 eV. No negative state was found to be stable in the gap (but no starting structure put a second electron into the first one's distortion).", "Counting from the valence-band top, the study from r²SCAN's energies, in the same gap, has (+1/0) at 1.67 eV. That study's energy at a charge of 0 isn't plain r²SCAN's, whose self-interaction tends to spread a carrier. The trapped electron's energy is taken from its orbital, as calculated in the same structure without that carrier. Not all of that study's levels are settled.", "At a charge of +1, it has 3 P at 2.47 Å and 1 S at 2.51 Å, where In had 3 P at 2.49 Å and 1 S at 2.54 Å."], "on_the_method": {"known_error": "Twenty donors' levels were 0.13 eV from measured ones on average, but the eight deeper than 0.1 eV were 0.3 off and the worst 1.2."}}, "run_times": {"this_property": ["Our DFT code, r²SCAN single point (4 atoms, 108 k-points): 3 s on 4 vCPUs (AMD EPYC).", "Our DFT code, HSE06 single point (4 atoms, 196 k-points): 11 s on 16 vCPUs (AMD EPYC).", "Our DFT code, r²SCAN single point with band energies (4 atoms, 196 k-points, bands at 4 k-points): 3 s on 4 vCPUs (AMD EPYC).", "Our DFT code, r²SCAN DFPT Γ-point phonons, permittivity and Born charges with their ground state (4 atoms, 256 k-points, 864-point k-mesh for the density and further k-points of its own for the field's response): 21 s on 16 vCPUs (AMD EPYC).", "pydefect, finite-size charge corrections, 17 runs: 2 to 4 s each on 4 vCPUs (AMD EPYC), summing to 45 s.", "Its runs, timed or not, include those on the perfect crystal, and the semilocal search for the defect's structures."]}}